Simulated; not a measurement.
{"series": "on Si(100)-(2×1), with one OH and one H on each dimer, and every OH on the same side of the row: first a precursor of Si binds at O–H and loses Cl as HCl; and in this step the grafted group loses Cl as HCl to another O–H", "what_changes": "the rest of the precursor", "about": "These values are gathered from the members' own records, and the series may have further members that aren't given here. A pair of members is compared in the methods that have both. The methods disagree on it if two put it in opposite orders, each by more than any stated margin, and it's otherwise too close to tell if one is within that margin. Signs are counted likewise. A percentage is null where the mean size is within the margin. Agreement between methods doesn't show that they're right.", "quantities": [{"quantity": "the barrier from the lowest earlier minimum on the surface to the saddle, in eV", "methods_and_checks": ["Plane-wave PAW DFT on slabs in the DFT code, with no zero-point terms. A learned potential proposed the structures, r²SCAN+rVV10 converged them, and any other method is a single point on those. This sort of step missed our check against measurements. Against 4 measured apparent activation energies, of silanes with silica's OH and of water with Al–CH₃, with zero-point terms added, r²SCAN+rVV10 was off by 0.27 eV on average (31% of their mean size), and too low in 2. On the same structures the error was 0.26 eV (30%) in HSE06-D3(BJ), 0.28 eV (33%) in rev-vdW-DF2, 0.48 eV (56%) in RPBE. Of 5 differences over 0.3 eV between those cases, r²SCAN+rVV10 had the right sign in 3, and was off by 0.45 eV (55%) on average. One reference was measured in supercritical CO₂, and one is our slope through two measured rates. No barrier of a metal precursor, or on a nitride, was checked. As a rough test of energies, one molecule's ligand exchanges in r²SCAN+rVV10 released this share of a whole cycle's measured heat, which includes the film's condensation: 72% for Al₂O₃. RPBE has no dispersion term, so can put a state that dispersion binds, as it does a large adsorbed molecule, far too high. The methods' agreement is therefore also counted without it. A value “on a cluster” is a hybrid's on the slab, corrected to the named method on a cluster that is cut from it, and so isn't independent of that hybrid's."], "members": [{"member": "SiH₂Cl₂", "r²SCAN+rVV10": 1.09, "CCSD(T) on a cluster": 1.16, "HSE06-D3(BJ)": 1.13, "rev-vdW-DF2": 1.06, "RPBE": 1.33, "ωB97M-V": 1.1}, {"member": "Si₂Cl₆", "note": "Its own record lists a doubt. Its step draws two distant sites together, and its energies may be far lower at a closer pair.", "r²SCAN+rVV10": 1.11, "CCSD(T) on a cluster": 1.14, "HSE06-D3(BJ)": 1.16, "rev-vdW-DF2": 1.08, "RPBE": 1.56, "ωB97M-V": 1.06}], "agreement": {"margin": 0.03, "all methods but CCSD(T) on a cluster and RPBE": {"on_each_member's_sign": {"agree": 2, "disagree": 0}, "on_each_pair's_order": {"agree": 0, "disagree": 0, "too_close_to_tell": 1}}, "all methods": {"on_each_member's_sign": {"agree": 2, "disagree": 0}, "on_each_pair's_order": {"agree": 0, "disagree": 1}}, "HSE06-D3(BJ) against r²SCAN+rVV10": {"on_each_member's_sign": {"agree": 2, "disagree": 0}, "on_each_pair's_order": {"agree": 0, "disagree": 0, "too_close_to_tell": 1}, "mean_difference": 0.045, "mean_absolute_difference_as_percent_of_the_mean_size": 4.1, "mean_absolute_difference_in_changes_between_members_as_percent_of_their_mean_size": null}, "rev-vdW-DF2 against r²SCAN+rVV10": {"on_each_member's_sign": {"agree": 2, "disagree": 0}, "on_each_pair's_order": {"agree": 0, "disagree": 0, "too_close_to_tell": 1}, "mean_difference": -0.03, "mean_absolute_difference_as_percent_of_the_mean_size": 2.7, "mean_absolute_difference_in_changes_between_members_as_percent_of_their_mean_size": null}, "ωB97M-V against r²SCAN+rVV10": {"on_each_member's_sign": {"agree": 2, "disagree": 0}, "on_each_pair's_order": {"agree": 0, "disagree": 0, "too_close_to_tell": 1}, "mean_difference": -0.02, "mean_absolute_difference_as_percent_of_the_mean_size": 2.7, "mean_absolute_difference_in_changes_between_members_as_percent_of_their_mean_size": null}, "CCSD(T) on a cluster against r²SCAN+rVV10": {"on_each_member's_sign": {"agree": 2, "disagree": 0}, "on_each_pair's_order": {"agree": 0, "disagree": 0, "too_close_to_tell": 1}, "mean_difference": 0.05, "mean_absolute_difference_as_percent_of_the_mean_size": 4.5, "mean_absolute_difference_in_changes_between_members_as_percent_of_their_mean_size": null}, "RPBE against r²SCAN+rVV10": {"on_each_member's_sign": {"agree": 2, "disagree": 0}, "on_each_pair's_order": {"agree": 0, "disagree": 0, "too_close_to_tell": 1}, "mean_difference": 0.345, "mean_absolute_difference_as_percent_of_the_mean_size": 31.4, "mean_absolute_difference_in_changes_between_members_as_percent_of_their_mean_size": null}}}, {"quantity": "the largest rise on the whole way from the reactants to the products, any desorption included, in eV", "methods_and_checks": ["Plane-wave PAW DFT on slabs in the DFT code, with no zero-point terms. A learned potential proposed the structures, r²SCAN+rVV10 converged them, and any other method is a single point on those. This sort of step missed our check against measurements. Against 4 measured apparent activation energies, of silanes with silica's OH and of water with Al–CH₃, with zero-point terms added, r²SCAN+rVV10 was off by 0.27 eV on average (31% of their mean size), and too low in 2. On the same structures the error was 0.26 eV (30%) in HSE06-D3(BJ), 0.28 eV (33%) in rev-vdW-DF2, 0.48 eV (56%) in RPBE. Of 5 differences over 0.3 eV between those cases, r²SCAN+rVV10 had the right sign in 3, and was off by 0.45 eV (55%) on average. One reference was measured in supercritical CO₂, and one is our slope through two measured rates. No barrier of a metal precursor, or on a nitride, was checked. As a rough test of energies, one molecule's ligand exchanges in r²SCAN+rVV10 released this share of a whole cycle's measured heat, which includes the film's condensation: 72% for Al₂O₃. RPBE has no dispersion term, so can put a state that dispersion binds, as it does a large adsorbed molecule, far too high. The methods' agreement is therefore also counted without it. A value “on a cluster” is a hybrid's on the slab, corrected to the named method on a cluster that is cut from it, and so isn't independent of that hybrid's."], "members": [{"member": "SiH₂Cl₂", "r²SCAN+rVV10": 1.09, "CCSD(T) on a cluster": 1.16, "HSE06-D3(BJ)": 1.13, "rev-vdW-DF2": 1.06, "RPBE": 1.33, "ωB97M-V": 1.1}, {"member": "Si₂Cl₆", "note": "Its own record lists a doubt. Its step draws two distant sites together, and its energies may be far lower at a closer pair.", "r²SCAN+rVV10": 1.11, "CCSD(T) on a cluster": 1.14, "HSE06-D3(BJ)": 1.16, "rev-vdW-DF2": 1.08, "RPBE": 1.56, "ωB97M-V": 1.06}], "agreement": {"margin": 0.03, "all methods but CCSD(T) on a cluster and RPBE": {"on_each_member's_sign": {"agree": 2, "disagree": 0}, "on_each_pair's_order": {"agree": 0, "disagree": 0, "too_close_to_tell": 1}}, "all methods": {"on_each_member's_sign": {"agree": 2, "disagree": 0}, "on_each_pair's_order": {"agree": 0, "disagree": 1}}, "HSE06-D3(BJ) against r²SCAN+rVV10": {"on_each_member's_sign": {"agree": 2, "disagree": 0}, "on_each_pair's_order": {"agree": 0, "disagree": 0, "too_close_to_tell": 1}, "mean_difference": 0.045, "mean_absolute_difference_as_percent_of_the_mean_size": 4.1, "mean_absolute_difference_in_changes_between_members_as_percent_of_their_mean_size": null}, "rev-vdW-DF2 against r²SCAN+rVV10": {"on_each_member's_sign": {"agree": 2, "disagree": 0}, "on_each_pair's_order": {"agree": 0, "disagree": 0, "too_close_to_tell": 1}, "mean_difference": -0.03, "mean_absolute_difference_as_percent_of_the_mean_size": 2.7, "mean_absolute_difference_in_changes_between_members_as_percent_of_their_mean_size": null}, "ωB97M-V against r²SCAN+rVV10": {"on_each_member's_sign": {"agree": 2, "disagree": 0}, "on_each_pair's_order": {"agree": 0, "disagree": 0, "too_close_to_tell": 1}, "mean_difference": -0.02, "mean_absolute_difference_as_percent_of_the_mean_size": 2.7, "mean_absolute_difference_in_changes_between_members_as_percent_of_their_mean_size": null}, "CCSD(T) on a cluster against r²SCAN+rVV10": {"on_each_member's_sign": {"agree": 2, "disagree": 0}, "on_each_pair's_order": {"agree": 0, "disagree": 0, "too_close_to_tell": 1}, "mean_difference": 0.05, "mean_absolute_difference_as_percent_of_the_mean_size": 4.5, "mean_absolute_difference_in_changes_between_members_as_percent_of_their_mean_size": null}, "RPBE against r²SCAN+rVV10": {"on_each_member's_sign": {"agree": 2, "disagree": 0}, "on_each_pair's_order": {"agree": 0, "disagree": 0, "too_close_to_tell": 1}, "mean_difference": 0.345, "mean_absolute_difference_as_percent_of_the_mean_size": 31.4, "mean_absolute_difference_in_changes_between_members_as_percent_of_their_mean_size": null}}}, {"quantity": "the reaction energy, in eV", "methods_and_checks": ["Plane-wave PAW DFT on slabs in the DFT code, with no zero-point terms. A learned potential proposed the structures, r²SCAN+rVV10 converged them, and any other method is a single point on those. This sort of step missed our check against measurements. Against 4 measured apparent activation energies, of silanes with silica's OH and of water with Al–CH₃, with zero-point terms added, r²SCAN+rVV10 was off by 0.27 eV on average (31% of their mean size), and too low in 2. On the same structures the error was 0.26 eV (30%) in HSE06-D3(BJ), 0.28 eV (33%) in rev-vdW-DF2, 0.48 eV (56%) in RPBE. Of 5 differences over 0.3 eV between those cases, r²SCAN+rVV10 had the right sign in 3, and was off by 0.45 eV (55%) on average. One reference was measured in supercritical CO₂, and one is our slope through two measured rates. No barrier of a metal precursor, or on a nitride, was checked. As a rough test of energies, one molecule's ligand exchanges in r²SCAN+rVV10 released this share of a whole cycle's measured heat, which includes the film's condensation: 72% for Al₂O₃. RPBE has no dispersion term, so can put a state that dispersion binds, as it does a large adsorbed molecule, far too high. The methods' agreement is therefore also counted without it. A value “on a cluster” is a hybrid's on the slab, corrected to the named method on a cluster that is cut from it, and so isn't independent of that hybrid's."], "members": [{"member": "SiH₂Cl₂", "r²SCAN+rVV10": 0.54, "CCSD(T) on a cluster": 0.5, "HSE06-D3(BJ)": 0.62, "rev-vdW-DF2": 0.51, "RPBE": 0.23, "ωB97M-V": 0.55}, {"member": "Si₂Cl₆", "note": "Its own record lists a doubt. Its step draws two distant sites together, and its energies may be far lower at a closer pair.", "r²SCAN+rVV10": 0.48, "HSE06-D3(BJ)": 0.52, "rev-vdW-DF2": 0.45, "RPBE": 0.25, "ωB97M-V": 0.45}], "agreement": {"margin": 0.03, "all methods but CCSD(T) on a cluster and RPBE": {"on_each_member's_sign": {"agree": 2, "disagree": 0}, "on_each_pair's_order": {"agree": 1, "disagree": 0}}, "all methods": {"on_each_member's_sign": {"agree": 2, "disagree": 0}, "on_each_pair's_order": {"agree": 0, "disagree": 0, "too_close_to_tell": 1}}, "HSE06-D3(BJ) against r²SCAN+rVV10": {"on_each_member's_sign": {"agree": 2, "disagree": 0}, "on_each_pair's_order": {"agree": 1, "disagree": 0}, "mean_difference": 0.06, "mean_absolute_difference_as_percent_of_the_mean_size": 11.8, "mean_absolute_difference_in_changes_between_members_as_percent_of_their_mean_size": 66.7}, "rev-vdW-DF2 against r²SCAN+rVV10": {"on_each_member's_sign": {"agree": 2, "disagree": 0}, "on_each_pair's_order": {"agree": 1, "disagree": 0}, "mean_difference": -0.03, "mean_absolute_difference_as_percent_of_the_mean_size": 5.9, "mean_absolute_difference_in_changes_between_members_as_percent_of_their_mean_size": 0.0}, "ωB97M-V against r²SCAN+rVV10": {"on_each_member's_sign": {"agree": 2, "disagree": 0}, "on_each_pair's_order": {"agree": 1, "disagree": 0}, "mean_difference": -0.01, "mean_absolute_difference_as_percent_of_the_mean_size": 3.9, "mean_absolute_difference_in_changes_between_members_as_percent_of_their_mean_size": 66.7}, "RPBE against r²SCAN+rVV10": {"on_each_member's_sign": {"agree": 2, "disagree": 0}, "on_each_pair's_order": {"agree": 0, "disagree": 0, "too_close_to_tell": 1}, "mean_difference": -0.27, "mean_absolute_difference_as_percent_of_the_mean_size": 52.9, "mean_absolute_difference_in_changes_between_members_as_percent_of_their_mean_size": 133.3}}}]}